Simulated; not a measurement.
{"formula": "RbPb2MoF8", "space_group": "P2/m", "property": "orbital make-up of the electronic states", "method": {"name": "r²SCAN+U (U = 2.7 eV on Mo), with Löwdin's projections of the states", "program": "our DFT code", "known_error": "In our tests on eleven compounds of Cr to Ni, VASP's U, which acts on other orbitals than our DFT code's, gave the d states 1 to 9 points more of the valence edge, in one made the lowest empty state another band's, and moved the d states' centre up by up to 0.4 eV and the anion's p down by up to 0.6 in the five where those were compared, while another choice of orbitals often changes a share by 10 to 60% of itself."}, "notes": ["Our DFT code projects the states on free atoms' orbitals, made orthogonal by Löwdin's method, and our own script averages over energy, so counts and shares are approximate.", "A shell's centre is the mean energy of the middle 80% of its filled states, over all its element's atoms, and its marks are the means around their 10% and 90% points. Its count includes its share of the bonds, so a formally empty shell has one too.", "What a shell has below the lowest energy that is counted, as in the 2s bands of N, O and F, is left out, so its count can be short.", "Energies are from the valence-band top, and states are counted down to −12 eV, or −17 for Rb 4p and Pb 6s. A shell may have gaps between its marks, so its centre is a mean and needn't be a level. Weight in a distant band can pull a mark far out, and the centre too.", "The U lowers the filled states of the shell that it acts on and raises the empty ones, so these figures depend on its size.", "The shares of the highest filled and the lowest empty state are means over any states that are degenerate with them. Those within 0.3 eV can differ, since a flatter band nearby can outweigh that state.", "The rest of the states lies in shells that aren't named, such as most elements' outer s, or in no orbital, as between the atoms. Most metals' empty p shells aren't projected on, so their neighbours' counts and shares take in part of that weight.", "These states are calculated without spin–orbit coupling, which would split Pb 6p and Rb 4p.", "The remaining notes are on the crystal's structure and ground state.", "The gap in r²SCAN+U may be too narrow, but a U on Mo or W can also open a gap in a crystal that is really a metal.", "r²SCAN+U can choose the wrong magnetic order, or give one to a crystal that really has none."], "structure": {"cell": {"a": 4.435, "b": 7.988, "c": 5.745, "beta": 96.8}, "sites": [["Rb", "1a", 0, 0, 0], ["Pb", "2l", 0.5, 0.2536, 0.5], ["Mo", "1b", 0, 0.5, 0], ["F", "2m", 0.4617, 0, 0.7219], ["F", "2n", 0.4137, 0.5, 0.2099], ["F", "4o", 0.0538, 0.3067, 0.7603]], "relaxed_in": "r²SCAN+U (U = 2.7 eV on Mo)", "starting_structure": "a calculated one from the Alexandria database"}, "values": {"filled_shells": {"Rb 4p": {"electrons_per_atom": 6.0, "centre_eV": -8.76, "lower_mark_eV": -8.9, "upper_mark_eV": -8.0}, "Pb 6s": {"electrons_per_atom": 1.9, "centre_eV": -5.72, "lower_mark_eV": -7.6, "upper_mark_eV": -1.5}, "Pb 6p": {"electrons_per_atom": 0.7, "centre_eV": -4.41, "lower_mark_eV": -5.5, "upper_mark_eV": -2.6}, "Mo 4d": {"electrons_per_atom": 3.8, "centre_eV": -2.21, "lower_mark_eV": -5.5, "upper_mark_eV": -0.1}, "F 2p": {"electrons_per_atom": 5.6, "centre_eV": -3.78, "lower_mark_eV": -5.4, "upper_mark_eV": -2.4}}, "shares_within_0.3_eV_of_the_valence_band_top_percent": {"Mo 4d": 66, "F 2p": 29, "Pb 6s": 2, "Pb 6p": 2, "the rest": 2}, "shares_within_0.3_eV_of_the_conduction_band_bottom_percent": {"Pb 6p": 66, "Mo 4d": 11, "F 2p": 7, "the rest": 16}, "shares_of_the_highest_filled_state_percent": {"Mo 4d": 64, "F 2p": 31, "Pb 6s": 2, "Pb 6p": 1, "the rest": 2}, "shares_of_the_lowest_empty_state_percent": {"Pb 6p": 63, "Mo 4d": 14, "F 2p": 9, "the rest": 15}}, "ground_state": {"method": "r²SCAN+U", "program": "our DFT code", "energy_above_hull_meV_per_atom": 46, "magnetic_order": "antiferromagnetic"}, "notes_on_the_results": {"notes": ["The highest energy at which Rb 4p holds most of the states is −8.63 eV, and the next band begins 0.80 eV above that."]}, "run_times": {"this_property": ["Our DFT code, r²SCAN+U single point with density of states (24 atoms, 80 k-points, 640-point k-mesh for the density of states, spin-polarised): 51 s on 16 vCPUs (AMD EPYC)."]}}